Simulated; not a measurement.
{"formula": "ZrNi5", "space_group": "F-43m", "property": "relaxed structure and ground state", "method": {"name": "LAK", "program": "VASP 6.6.1", "in_general": "The crystal is relaxed with density functional theory in VASP, a plane-wave PAW code, using LAK, a meta-GGA functional, with spin. DFT starts from a learned potential's guess (PET-MAD or PET-OMat) where that lies near the starting structure, and from the starting structure too where the guess goes far. A few collinear magnetic orders are tried wherever a moment survives, and the relaxation keeps the starting symmetry unless such an order lowers it. All this is at 0 K, for perfectly ordered crystals, without zero-point energy, spin–orbit coupling, a Hubbard U or long-range dispersion forces. VASP gives the energies, forces and stresses, and our own optimiser moves the atoms and the cell, with the stress corrected for the finite cutoff."}, "structure": {"cell": {"a": 6.779}, "sites": [["Zr", "4a", 0, 0, 0], ["Ni", "4c", 0.25, 0.25, 0.25], ["Ni", "16e", 0.6231, 0.6231, 0.6231]], "relaxed_in": "LAK", "starting_structure": "a calculated one from the Materials Project", "before_relaxation": {"space_group": "F-43m", "cell": {"a": 6.648}, "sites": [["Zr", "4a", 0, 0, 0], ["Ni", "4c", 0.25, 0.25, 0.25], ["Ni", "16e", 0.6235, 0.6235, 0.6235]]}}, "values": {"volume_Å3_per_atom": 12.98, "density_g_per_cm3": 8.2, "formation_energy_eV_per_atom": -0.227, "band_gap_eV": 0.0, "magnetic_order": "ferromagnetic", "net_spin_moment_μB_per_formula_unit": 1.94, "largest_atomic_spin_moment_μB": 0.98}, "notes_on_the_results": {"notes": ["Relaxed ZrNi₅: space group F-43m, 6 atoms in the primitive cell, 12.98 Å³ per atom, 8.20 g/cm³", "Neighbours: Zr has 16 Ni (12 at 2.81 and 4 at 2.94 Å). Ni1 has 12 Ni at 2.81 Å and 4 Zr at 2.94 Å. Ni2 has 9 Ni (3 at 2.36, 3 at 2.43 and 3 at 2.81 Å) and 3 Zr at 2.81 Å [icosahedron].", "Formation energy: −0.227 eV per atom, from hcp Zr (space group P6_3/mmc) and ferromagnetic fcc Ni (space group Fm-3m).", "Magnetism: ferromagnetic, with a net moment of 1.94 μB per formula unit (μ₀M = 0.290 T). The moments within atomic spheres, whose radii are about 0.4 of each atom's shortest bond and so grow with it, are Zr −0.22, Ni1 0.98, Ni2 0.47 μB.", "This is the lowest state found from 11 collinear starts. On the structure relaxed from parallel spins, rougher runs with fewer k-points give the states these energies in meV per magnetic atom, by the share of pairs that are opposed: parallel, 0; none of Ni2–Ni2 at 2.36 Å, half at 2.44 Å and 1/4 of Ni1–Ni2 at 2.81 Å, +96; none of Ni2–Ni2 at 2.36 Å, 2/3 at 2.44 Å and half of Ni1–Ni2 at 2.81 Å, +167. With each relaxed and with the full k-points, the best other state lies 88 meV per magnetic atom higher. The list leaves out further states, from +178 up. The atoms that count as magnetic here are 1/5 of the Ni.", "Band gap (LAK): none, so it is a metal. The density of states at the Fermi level, averaged over about 0.1 eV, is 0.38 per eV per atom. Its spin polarisation is 17%, in favour of the minority spin."]}, "run_times": {"this_calculation": ["VASP, LAK single point, 12 runs: from 80 s (6 atoms, 7×7×7 k-mesh, light settings) to 3.9 h (12 atoms, 216 k-points, spin-polarised, light settings) on 4 vCPUs, summing to 5.0 h.", "VASP, LAK single point, 5 runs (12 atoms, spin-polarised): from 8.9 min (256 k-points, light settings) to 15 min (216 k-points, light settings) on 16 vCPUs, summing to 57 min.", "The learned potential PET-OMat, finite-difference Hessian to precondition DFT's relaxation, 3 runs: from 9 s (6 atoms) to 10 s (12 atoms) on 4 vCPUs (Intel Xeon), summing to 28 s.", "VASP, LAK relaxation, 3 runs (spin-polarised): from 4.8 min (6 atoms, 7×7×7 k-mesh, 4 steps) to 30 min (12 atoms, 196 k-points, 6 steps) on 16 vCPUs, summing to 41 min.", "VASP, LAK single point with band energies (6 atoms, 864 k-points, bands at 68 k-points, spin-polarised): 5.8 min on 16 vCPUs (Intel Xeon).", "Together these used 48 vCPU-hours."]}}